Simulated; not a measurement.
{"formula": "KPbIF2", "space_group": "Cmcm", "property": "Bader charges", "method": {"name": "r²SCAN, with Bader's analysis of the density", "program": "our DFT code", "known_error": "In our tests on over 100 crystals, our DFT code's and VASP's mean charges of an element differed by 0.01 e in the median, and by about 0.3 e at most, in perchlorates, where our DFT code's match a calculation with all the electrons."}, "notes": ["A Bader charge is not an oxidation state: in a salt it's usually smaller, and in an alloy it also counts how the atoms share the space.", "Our own script averages the atoms' charges, and gives any maximum of the density on a bond between two like atoms of a non-metal or metalloid to those atoms.", "The values leave out spin–orbit coupling.", "The remaining notes are on the crystal's structure and ground state.", "Without spin–orbit coupling, the gap in r²SCAN of a halide of Tl or Pb is typically about 10% too narrow.", "With spin–orbit coupling a gap in r²SCAN is usually too narrow, so it needn't be nearer the real one than the gap without."], "structure": {"cell": {"a": 6.23, "b": 13.409, "c": 5.973}, "sites": [["K", "4c", 0, 0.0965, 0.25], ["Pb", "4c", 0, 0.4055, 0.25], ["I", "4c", 0, 0.7571, 0.25], ["F", "8e", 0.2827, 0, 0]], "relaxed_in": "r²SCAN", "starting_structure": "a calculated one from the Open Quantum Materials Database"}, "values": {"mean_charges_e": {"K": 0.87, "Pb": 1.46, "I": -0.72, "F": -0.8}, "mean_basin_volumes_Å3": {"K": 19.9, "Pb": 24.0, "I": 49.8, "F": 15.5}}, "ground_state": {"method": "r²SCAN", "program": "our DFT code", "energy_above_hull_meV_per_atom": 0, "magnetic_order": "none"}, "run_times": {"this_property": ["Our DFT code, r²SCAN single point with Bader charges (10 atoms, 160 k-points): 15 s on 4 vCPUs (Intel Xeon)."]}}